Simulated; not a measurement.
{"formula": "MgO", "crystal": "MgO", "space_group": "Fm-3m", "property": "how much a point defect lowers the lattice thermal conductivity", "of": {"defect": "P on O's site", "site": "4b (0.5, 0.5, 0.5)", "charge": 5, "unpaired_electrons": 0, "masses_amu": {"P": 31.0, "O": 16.0}, "1e20_per_cm3_as_percent_of_the_atoms": 0.092}, "method": {"programs": "VASP 6.6.1, with our own scripts for the relaxations and force constants", "steps": ["The defect's spin and starting structure were taken from a separate search of ours in VASP, among several structures. By that search's energies in r²SCAN, set against HSE06's band edges, this is its stable charge for Fermi levels from 0 to 1.6 eV above the valence-band top, in a gap of 6.54 eV.", "The aim was to relax it in r²SCAN in supercells of 64 and 216 sites, and in HSE06 and PBEsol in 64, in a uniform background charge, and to take its force constants from moving the nearby atoms by ±0.02 Å, for its scattering of phonons. The runs have a cutoff of 420 eV and one k-point, away from Γ, but for r²SCAN's relaxation in the small supercell, which has 4 symmetric ones."], "sites_in_the_supercells": {"small": 64, "large": 216}}, "structure": {"host": {"cell_in_Å": {"r²SCAN": {"a": 4.193}, "HSE06": {"a": 4.197}, "PBEsol": {"a": 4.208}}, "sites_in_r²SCAN": [["Mg", "4a", 0.0, 0.0, 0.0], ["O", "4b", 0.5, 0.5, 0.5]], "starting_structure": "a measured one from the Crystallography Open Database"}}, "notes": ["VASP prints its BRMIX warning once in a charged cell's first, rough run, since that starts from neutral atoms' density. That one is harmless."], "run_times": ["r²SCAN relaxation in VASP, 2 runs (64 atoms): 489 to 632 s each on 32 vCPUs (AMD EPYC).", "r²SCAN relaxation in VASP, 2 runs (64 atoms): 46 to 73 s each on 16 vCPUs (AMD EPYC).", "r²SCAN force constants in VASP, 2 runs (64 atoms): 2,323 to 3,100 s each on 16 vCPUs (AMD EPYC, Intel Xeon).", "the change in the force constants, and the supercell's stability, 2 runs: 1 to 2 s each on 4 vCPUs (Intel Xeon)."]}